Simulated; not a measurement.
{"formula": "Hf2OsH2", "space_group": "I4/mmm", "property": "relaxed structure and formation energy", "method": {"name": "r²SCAN", "program": "dft", "known_error": "On compounds other than oxides and halides in our tests, it missed measured formation enthalpies by 0.06 eV per atom and volumes by 1.6% on average. Its competing phases and elements may have used any of our builds. Put on one zero, their energies agreed within 0.13 meV per atom in nine of ten, but about one magnetic run in fifty ended in another state."}, "notes": ["A learned potential took the relaxation's first steps, and DFT finished it. No distortion of lower symmetry was looked for, except any that an order of spins or orbitals brings, so the crystal may be unstable against one.", "The values with spin–orbit coupling rest on a further run, with no atom moved. All the others leave it out.", "The hull is built from a list of measured and predicted phases of these elements, in the same method. Most of those were relaxed by a learned potential and then loosely by DFT, which in a few left the potential's cell as it was.", "In our tests the cohesive energies of 22 transition metals missed by 0.4 eV per atom on average, and a compound carries its elements' errors in proportion.", "The states at the Fermi level are averaged over about 0.1 eV.", "The formation energy leaves out zero-point energy, which matters with so much hydrogen.", "The formation energy is relative to hcp Hf, hcp Os and H₂ molecules.", "Our list of phases has no other structure of this formula, so none was compared."], "structure": {"cell": {"a": 3.178, "c": 12.065}, "sites": [["Hf", "4e", 0, 0, 0.3618], ["Os", "2a", 0, 0, 0], ["H", "4d", 0, 0.5, 0.25]], "relaxed_in": "r²SCAN", "before_relaxation": {"source": "a calculated one from the Alexandria database", "space_group": "I4/mmm", "cell": {"a": 3.185, "c": 12.076}, "sites": [["Hf", "4e", 0, 0, 0.3619], ["Os", "2a", 0, 0, 0], ["H", "4d", 0, 0.5, 0.25]]}}, "values": {"formation_energy_eV_per_atom": -0.661, "energy_above_hull_meV_per_atom": 0, "cohesive_energy_eV_per_atom": 5.76, "band_gap_eV": 0.0, "states_at_fermi_level_per_eV_per_atom": 0.12, "unenhanced_sommerfeld_coefficient_mJ_per_K2_per_mol_of_atoms": 0.28, "density_g_per_cm3": 14.97, "volume_Å3_per_atom": 12.19, "magnetic_order": "none", "formation_energy_with_spin_orbit_eV_per_atom": -0.663, "band_gap_with_spin_orbit_eV": 0.0, "states_at_fermi_level_with_spin_orbit_per_eV_per_atom": 0.12, "dimensions_of_bonding": 3, "is_polar": false, "nearest_neighbours_Å": {"Hf–H": 2.08, "Hf–Os": 2.8}, "neighbours": {"Hf": "4 H at 2.08 Å, 4 Os at 2.80 Å and 9 Hf (4 at 3.18, 1 at 3.33 and 4 at 3.51 Å)", "Os": "8 Hf at 2.80 Å and 4 Os at 3.18 Å", "H": "4 Hf at 2.08 Å"}, "lowest_mixture_of_other_formulas": [{"formula": "HfH2", "space_group": "I4/mmm", "share_of_atoms": 0.6, "formation_energy_eV_per_atom": -0.534, "structure_is_from": "the Materials Project"}, {"formula": "HfOs", "space_group": "Pm-3m", "share_of_atoms": 0.4, "formation_energy_eV_per_atom": -0.773, "structure_is_from": "the Materials Project"}], "energy_above_that_mixture_meV_per_atom": -31}, "notes_on_the_results": {"notes": ["Through its 4 H, Hf shares edges with 4 Hf, and corners with 4 Hf (Hf–H–Hf 99°). That count leaves out Os.", "The relaxed crystal is itself among the listed phases, one from Alexandria.", "No lower state came from starting with parallel spins.", "Its electrons could fill whole bands, but these overlap the next by at least 1.15 eV."]}, "run_times": {"relaxation_and_ground_state": ["The learned potential PET-MAD, first guess at the structure, which DFT may not use (5 atoms): 17 s on 4 vCPUs (AMD EPYC).", "r²SCAN single point, 5 runs (5 atoms): from 6 s (147 k-points, spin-polarised) to 11 s (512 k-points, spin-polarised, light settings) on 4 vCPUs (Intel Xeon), summing to 43 s.", "r²SCAN relaxation (5 atoms, 576 k-points, 7 steps): 16 s on 4 vCPUs (Intel Xeon).", "r²SCAN single point with band energies (5 atoms, 800 k-points, bands at 313 k-points): 13 s on 4 vCPUs (Intel Xeon).", "r²SCAN single point with density of states (5 atoms, 486 k-points, 3,888-point k-mesh for the density of states): 10 s on 4 vCPUs (Intel Xeon).", "r²SCAN+SOC single point with density of states (5 atoms, 486 k-points, 3,888-point k-mesh for the density of states): 19 s on 16 vCPUs (Intel Xeon).", "Together these used 12 vCPU-minutes."]}}